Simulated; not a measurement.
{"formula": "CsScGeS4", "space_group": "P2_1/m", "property": "band gap", "method": {"name": "HSE06, without phonons or spin–orbit coupling, but for the values that name the coupling", "program": "dft", "known_error": "In our tests on 150 semiconductors to which it gave 1 to 4 eV, HSE06 missed the measured gap by 0.3 eV on average, and was up to about 1 eV too narrow in ionic ones."}, "notes": ["HSE06's band edges were sought on its k-mesh, at points where the ground state's bands lie at or near their edges, and where its own levels pointed to a narrower gap. So a place that symmetry doesn't fix is usually taken from those bands, and is only rough.", "Coordinates of k are in the reciprocal axes of the conventional cell."], "values": {"band_gap_eV": 2.72, "gap_type": "indirect, but nearly direct", "valence_top_at": "near k = (0.29, 0, −0.25)", "conduction_bottom_at": "zone-boundary point k = (0.5, 0, −0.5)", "least_direct_gap_eV": 2.73, "least_direct_gap_at": "zone-boundary point k = (0.5, 0, −0.5)", "band_gap_with_spin_orbit_eV": 2.72}, "structure": {"cell": {"a": 6.197, "b": 6.672, "c": 9.29, "beta": 109.74}, "sites": [["Cs", "2e", 0.2533, 0.25, 0.4466], ["Sc", "2e", 0.2832, 0.25, 0.9548], ["Ge", "2e", 0.7272, 0.25, 0.8464], ["S", "2e", 0.9282, 0.25, 0.694], ["S", "2e", 0.9727, 0.25, 0.0776], ["S", "4f", 0.4815, -0.0037, 0.8149]], "relaxed_in": "r²SCAN+rVV10", "starting_structure": "a calculated one from the Alexandria database"}, "ground_state": {"method": "r²SCAN+rVV10", "program": "dft", "energy_above_hull_meV_per_atom": 36, "band_gap_eV": 1.98, "magnetic_order": "none"}, "notes_on_the_results": {"notes": ["At their nearest, the two edges' k-points lie 0.24 Å⁻¹ apart.", "Spin–orbit coupling doesn't change the gap in r²SCAN on this structure, and so is taken not to change HSE06's."]}, "run_times": {"this_property": ["HSE06 single point with band energies (14 atoms, 24 k-points, bands at 3 k-points): 31 s on 16 vCPUs (Intel Xeon).", "r²SCAN single point (14 atoms, 24 k-points): 11 s on 4 vCPUs (Intel Xeon).", "r²SCAN single point (14 atoms, 120 k-points): 6 s on 16 vCPUs (Intel Xeon).", "r²SCAN single point with band energies (14 atoms, 24 k-points, bands at 88 k-points): 12 s on 16 vCPUs (Intel Xeon).", "r²SCAN single point with band energies (14 atoms, 24 k-points, bands at 28 k-points): 21 s on 4 vCPUs (Intel Xeon).", "r²SCAN+SOC single point with band energies (14 atoms, 24 k-points, with a search for the band edges over many further k-points): 21 s on 16 vCPUs (Intel Xeon).", "Together these used 21 vCPU-minutes.", "Of these, the runs added for a study of the band edges with spin–orbit coupling (methods run: r²SCAN, r²SCAN+SOC) used 13 vCPU-minutes.", "A calculation may also rest on runs that weren't added for it."]}}